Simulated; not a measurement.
{"formula": "Ca7CuPt2O12", "space_group": "C2", "property": "spontaneous polarisation and its reversal", "method": {"name": "r²SCAN, by the Berry phase along a path from a relaxed non-polar structure, at 0 K", "program": "The DFT code, with our own scripts for that structure, the path, the branch and the barrier", "known_error": "The error of these figures isn't known, since our tests against measurement counted no such run."}, "notes": ["Of five far references that were found, DFT was given only the two that a learned potential, PET-OMat, chose after relaxing each itself. No value here is the potential's.", "References were sought only in the crystal's primitive cell. An antipolar order that needs a larger cell wasn't tried, and could lie far lower, even below the crystal.", "The search can miss a real ferroelectric, as in our tests it did NaNO₂, which reverses by turning its groups.", "The values leave out spin–orbit coupling.", "The remaining notes are on the crystal's structure and ground state.", "r²SCAN binds monovalent Cu in oxides too weakly against divalent Cu and the metal, by about 0.1 eV for each Cu atom in our test against measurement. So it makes Cu₂O unstable against CuO and Cu, though the real one is stable.", "r²SCAN can choose the wrong magnetic order, or give one to a crystal that really has none."], "caution": "Some of these results are doubtful; see the notes after them.", "structure": {"cell": {"a": 9.145, "b": 9.311, "c": 6.487, "beta": 91.1}, "sites": [["Ca", "2a", 0, 0, 0], ["Ca", "2a", 0, 0.3582, 0], ["Ca", "2b", 0, 0.2104, 0.5], ["Ca", "4c", 0.1808, 0.6836, 0.1341], ["Ca", "4c", 0.1867, 0.5415, 0.6322], ["Cu", "2b", 0, 0.8036, 0.5], ["Pt", "4c", 0.246, 0.8693, 0.75], ["O", "4c", 0.0641, 0.4741, 0.3034], ["O", "4c", 0.0557, 0.7645, 0.793], ["O", "4c", 0.1359, 0.0518, 0.6868], ["O", "4c", 0.1372, 0.1878, 0.1822], ["O", "4c", 0.2131, 0.8038, 0.456], ["O", "4c", 0.2375, 0.4274, 0.9505]], "relaxed_in": "r²SCAN", "starting_structure": "a measured one from the Crystallography Open Database"}, "values": {"spontaneous_polarisation_μC_per_cm2": null, "switching_barrier_upper_bound_meV_per_atom": null, "polar_well_depth_upper_bound_meV_per_atom": null, "ideal_switching_field_upper_bound_MV_per_cm": null}, "ground_state": {"method": "r²SCAN", "program": "dft", "energy_above_hull_meV_per_atom": 15, "magnetic_order": "ferromagnetic", "kind_of_order_is_decided_in_this_method": false}, "notes_on_the_results": {"notes": ["This run failed a check, so its figures are only in these notes, as calculated, and aren't given as values. The route that was found is so long and so high that it says little of the crystal's own polarisation.", "The polarisation came out as 12.8 μC/cm², along −b. The polarisation is the change from the reference, a non-polar structure halfway to the reversed crystal, on the one branch that the Berry phase follows over 11 points of a path from there to the crystal, which are interpolated and not relaxed. It is the charge that this route carries, and one that moves other atoms, or turns whole molecules, can give another size or the opposite sign.", "Relaxed with its symmetry held, the reference has space group P-1, and came out 79.6 meV per atom above the crystal.", "With its own axes and origin, it has a = 6.594 Å, b = 6.702 Å, c = 6.834 Å, alpha = 90.88°, beta = 91.75° and gamma = 91.95°, with Ca at 1a (0, 0, 0), Ca at 2i (0.1017, 0.5276, 0.7471), Ca at 2i (0.2549, 0.8998, 0.4778), Ca at 2i (0.4858, 0.2682, 0.8859), Cu at 1h (0.5, 0.5, 0.5), Pt at 2i (0.277, 0.2675, 0.2609), O at 2i (0.0003, 0.1501, 0.3234), O at 2i (0.152, 0.3204, 0.9937), O at 2i (0.2254, 0.55, 0.3814), O at 2i (0.3244, 0.9939, 0.1552), O at 2i (0.3976, 0.2181, 0.5379) and O at 2i (0.4392, 0.6203, 0.8068).", "From the reference to the crystal, the crystal's sites move along the polarisation by Ca1 −0.21, Ca2 +0.09, Ca3 −0.18, Ca4 +0.22, Ca5 +0.20, Cu +0.60, Pt −0.01, O1 +0.13, O2 −0.21, O3 −0.53, O4 +0.56, O5 +0.60 and O6 −0.55 Å, measured from the mean of the O atoms. The largest shift in any direction is 1.53 Å, of O.", "Barrier to reversal: at most 248 meV per atom, at 44% of the way from the crystal to the reference. The points between the two are interpolated and not relaxed, so the hump may be far smaller or absent on a better path, and another route could be easier. Without the hump, the barrier would be the reference's own height.", "Ideal switching field: at most 901 MV/cm, from the path's steepest slope of the energy against the polarisation, with the whole crystal turning over at once. Real crystals switch at far lower fields, by moving the walls between domains, if they don't break down first.", "The path has a gap at every point that was calculated, and the reference's is 1.13 eV.", "Another reference, in space group C222, lies 233 meV per atom above the crystal. It gives no polarisation, since it came out with no gap, or one under 0.15 eV, which in a magnet may be a failing of the calculation.", "The search found only far references, which take a large shear, or a shift of over 1.2 Å for some atom or 0.56 Å as a root mean square. A real crystal may well not switch by so long a route.", "The remaining notes are on the crystal's structure and ground state.", "The magnetic order is undecided, since the lowest states are too close to rank with confidence.", "The gap depends on the order: in r²SCAN and on the same k-points, another state, with opposed spins and no net moment, has a gap that is 0.10 eV wider.", "Without a U, the gap in r²SCAN of a compound with moments on an open d shell can be several times too narrow."]}, "run_times": {"this_property": ["The learned potential PET-OMat, screening of polarisation-switching paths (22 atoms, 5 paths): 26 s on 4 vCPUs (Intel Xeon).", "r²SCAN relaxation, 5 runs (22 atoms, spin-polarised): from 25 s (32 k-points, 7 steps) to 41 s (36 k-points, 14 steps) on 16 vCPUs (AMD EPYC), summing to 2.7 min.", "r²SCAN single point (22 atoms, 288 k-points, spin-polarised): 50 s on 16 vCPUs (AMD EPYC).", "r²SCAN single point with band energies, 2 runs (22 atoms, 128 k-points, spin-polarised): 62 s (bands at 124 k-points) and 64 s (bands at 29 k-points) on 16 vCPUs.", "r²SCAN single point with Berry-phase polarisation, 11 runs (22 atoms, 4×4×4 k-mesh, spin-polarised): 82 s to 2.2 min each on 16 vCPUs (AMD EPYC), summing to 19 min.", "Together these used 6.7 vCPU-hours."]}}